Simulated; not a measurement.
{"guest": "H", "face": "RuAl(110)", "about": "H on the face and between the atoms under it. That bears on whether it gathers at the face of a growing film of RuAl, or is buried in it. The face was cut from the crystal with a = 2.99 Å, with Al and Ru outermost. In r²SCAN+rVV10 a thinner clean slab has a lower magnetic state, which isn't used.", "coverage": "8 H atoms in the cell, or 10.5 on each nm². One goes under the face while the others stay on their sites.", "method": "Plane-wave PAW DFT in VASP 6.6.1, with its usual datasets at 450 eV. rev-vdW-DF2 made the structures, from the proposals of the learned potential PET-MAD. RPBE, BEEF-vdW and r²SCAN+rVV10 are single points on those, with all lengths scaled to each one's own lattice. The face is an ideal one, in a small cell with no other defect, and energies are electronic unless they say otherwise. The slab is Al36Ru36, 10.6 Å thick with its lowest 24 atoms held, in a cell of 0.76 nm² by 24.1 Å. Its k-mesh is 3×3 for structures and 4×4 shifted for energies, which are extrapolated from a Gaussian smearing of 0.2 eV, and have a dipole correction. The slab's runs have no spin, and each state was tested for a magnet from one start in rev-vdW-DF2. Against rev-vdW-DF2's, lengths are +1.0% in RPBE, +0.6% in BEEF-vdW, -0.4% in r²SCAN+rVV10. A depth is measured from the surface that a ball of radius 4 Å traces as it rolls over the film's nuclei. An atom is on the face where that is negative, shallow down to 2.15 Å, and deep from there to 4.3 Å.", "search": "PET-MAD relaxed 64 layers on the lone atom's sites, and DFT 3 of them. The layer is the lowest whose atoms all stay apart and on the face. The atom that goes under is PET-MAD's most weakly bound, among those whose removal moves no other by over 0.9 Å, if there are any. PET-MAD relaxed 480 starts of that atom, on the face and under it, and found 179 minima that leave the other atoms on their sites. DFT relaxed the lowest few of each zone, and also started in up to three shallow holes where PET-MAD has no minimum. A zone's state is the lowest that ended there. Any structure in which whole planes of the film had slid was set aside, even if lower, since these values are for the unfaulted film. PET-MAD then tried 96 bands between near minima, and 48 pushes of the atom. A top is the highest saddle that DFT converged on the lowest route that was found between two states, and was followed down on both sides. A route may begin at any site on the face whose depth is less than −0.8 Å, since moves along the face are taken to be easier. A lower state or route may exist, and a hop this near the face needn't have the bulk's barrier.", "known_errors": ["Our check against measurements, mostly quoted ones, had only lone atoms in pure metals, with no halogen and only two on a lattice site. It added the interstitials' zero-point energies. For the deepest H's energy against the enthalpy of solution in the bulk, in 14 cases (H), rev-vdW-DF2 was off by a mean 0.11 eV (24% of their mean size), and by 21% in the changes between them, which met our mark. The first figure is 42% in RPBE, 52% in BEEF-vdW and 23% in r²SCAN+rVV10. For the face's state against the deepest, beside the enthalpy of segregation, in 15 cases (C, S, Si and H), rev-vdW-DF2 was off by a mean 0.29 eV (23% of their mean size), and by 56% in the changes between them, which missed our mark. The first figure is 25% in RPBE, 25% in BEEF-vdW and 30% in r²SCAN+rVV10. Those on a lattice site were off by 0.70 eV (50%) and 0.75 eV (79%), against measurements that we had marked beforehand as weak.", "For the barriers against measured ones, most of which are of diffusion in the bulk and were set beside the inner hop's, in 15 cases (C, H, N and O), rev-vdW-DF2 was off by a mean 0.24 eV (18% of their mean size), and by 34% in the changes between them, which missed our mark. The first figure is 17% in RPBE, 19% in BEEF-vdW and 19% in r²SCAN+rVV10.", "In random samples, the differences between a case's states and tops moved by a mean 0.01 eV (1% of their mean size) and at most 0.10 eV, in 174 cases, with two more k-points each way in rev-vdW-DF2. Lone atoms' formation energies then moved by a mean 0.01 eV (1% of their mean size) and at most 0.14 eV, in 171 cases. The Bader charges' grid wasn't tested.", "Our DFT code, a second code with its own datasets, differed on the energies between states and tops by a mean 0.02 eV (1% of their mean size) and at most 0.14 eV, in 122 cases, and in r²SCAN+rVV10 by a mean 0.02 eV (1% of their mean size) and at most 0.15 eV, in 122 cases. It didn't repeat the formation energies.", "On lattice sites, a larger slab moved those differences in rev-vdW-DF2 by a mean 0.11 eV (13% of their mean size) and at most 0.53 eV, in 18 cases, and the formation energies by a mean 0.09 eV (5% of their mean size) and at most 0.59 eV, in 20 cases.", "Between the atoms, a larger slab moved those differences in rev-vdW-DF2 by a mean 0.08 eV (4% of their mean size) and at most 0.37 eV, in 9 cases, and the formation energies by a mean 0.05 eV (4% of their mean size) and at most 0.20 eV, in 9 cases.", "With three times the starts, on the same potential, 1 of 119 states and 1 of 15 tops were new or over 0.05 eV lower."], "states": {"on the face": {"mean_formation_energy_eV": {"from": "½ H2, in the gas", "rev-vdW-DF2": -0.66, "RPBE": -0.53, "BEEF-vdW": -0.48, "r²SCAN+rVV10": -0.77, "range": "0.29 eV, 48% of their mean size", "signs": "agree"}, "in_rev-vdW-DF2": {"depth_Å": -1.55, "height_over_the_clean_face's_outermost_atoms_Å": 1.36, "nearest_neighbours_Å": {"Ru": [1.64]}, "nearest_other_guest_Å": 2.16, "bader_charge_e": -0.24, "largest_move_of_a_film_atom_Å": 0.11, "strain_energy_of_the_film_without_its_guests_on_the_structures_mesh_eV": 0.24, "wavenumbers_cm-1": "518 583 1857", "it_and_its_neighbours_Å": "H 0.00 0.00 1.36; Ru 0.97 0.34 0.09; H -0.10 4.72 1.00; H -4.00 0.14 1.01; H 0.99 1.90 1.02; H 1.96 -0.87 1.01; H -2.04 -0.73 1.36; H 4.05 3.01 1.00; H -3.02 -2.63 1.01"}}, "shallow": {"energy_over_that_on_the_face_eV": {"rev-vdW-DF2": 0.94, "RPBE": 0.95, "BEEF-vdW": 1.0, "r²SCAN+rVV10": 1.01, "range": "0.07 eV, 7% of their mean size", "signs": "agree"}, "in_rev-vdW-DF2": {"depth_Å": 1.21, "height_over_the_clean_face's_outermost_atoms_Å": -1.36, "nearest_neighbours_Å": {"Ru": [1.65, 1.71], "Al": [1.89, 1.89]}, "nearest_other_guest_Å": 3.06, "bader_charge_e": -0.45, "largest_move_of_a_film_atom_Å": 0.18, "strain_energy_of_the_film_without_its_guests_on_the_structures_mesh_eV": 0.46, "wavenumbers_cm-1": "888 970 1766", "it_and_its_neighbours_Å": "H 0.00 0.00 -1.36; Ru -0.63 -0.23 0.15; Ru 1.44 0.51 -2.13; Al -0.09 -1.72 -2.13; Al -1.16 1.28 -2.14; H 3.74 -0.26 1.08; H -2.54 3.82 1.05; H 1.52 5.25 1.06; H 2.50 2.52 1.06; H -0.51 2.99 1.35; H -0.47 -1.80 1.07; H -1.62 1.09 1.08"}}, "deep": {"energy_over_that_on_the_face_eV": {"rev-vdW-DF2": 0.88, "RPBE": 0.89, "BEEF-vdW": 0.93, "r²SCAN+rVV10": 0.93, "range": "0.05 eV, 6% of their mean size", "signs": "agree"}, "in_rev-vdW-DF2": {"depth_Å": 3.31, "height_over_the_clean_face's_outermost_atoms_Å": -3.61, "nearest_neighbours_Å": {"Ru": [1.67, 1.69], "Al": [1.84, 1.84]}, "nearest_other_guest_Å": 5.24, "bader_charge_e": -0.5, "largest_move_of_a_film_atom_Å": 0.16, "strain_energy_of_the_film_without_its_guests_on_the_structures_mesh_eV": 0.42, "wavenumbers_cm-1": "1050 1068 1786", "it_and_its_neighbours_Å": "H 0.00 0.00 -3.61; Ru 0.58 0.21 -2.06; Ru -1.48 -0.52 -4.23; Al 1.13 -1.30 -4.25; Al 0.06 1.72 -4.26; H 2.75 -0.61 1.06; H -3.37 3.53 1.06; H 0.67 4.95 1.07; H 1.65 2.22 1.06; H -1.35 2.68 1.36; H -1.30 -2.03 1.04; H -2.42 0.76 1.05"}}}, "barriers": {"rates": "By transition-state theory for one atom, at kT/h over the highest in free energy of the top and the two states, with no tunnelling or count of equivalent paths. Only that atom vibrates, harmonically and as in rev-vdW-DF2, with modes under 50 cm⁻¹ raised to that. At a top it has the two modes across its own motion.", "°C": [200, 300, 400], "from the face to the shallow state": {"route": "PET-MAD's route has 2 saddles, of which DFT tried the highest 2. DFT tried the tops of 2 routes.", "inward": {"barrier_eV": {"rev-vdW-DF2": 1.0, "RPBE": 1.01, "BEEF-vdW": 1.06, "r²SCAN+rVV10": 1.1, "range": "0.10 eV, 10% of their mean size"}, "rev-vdW-DF2_zero_point_change_to_the_top_eV": -0.02, "rev-vdW-DF2_prefactor_at_300_°C_per_s": "9.3e+12", "log10_rate_constant_per_s": {"rev-vdW-DF2": [2.4, 4.3, 5.6], "RPBE": [2.3, 4.2, 5.5], "BEEF-vdW": [1.8, 3.8, 5.2], "r²SCAN+rVV10": [1.4, 3.5, 4.9], "range": [1.0, 0.8, 0.7]}}, "outward": {"barrier_eV": {"rev-vdW-DF2": 0.06, "RPBE": 0.06, "BEEF-vdW": 0.06, "r²SCAN+rVV10": 0.09, "range": "0.03 eV, of values near zero"}, "rev-vdW-DF2_zero_point_change_to_the_top_eV": -0.07, "rev-vdW-DF2_prefactor_at_300_°C_per_s": "1.3e+13", "log10_rate_constant_per_s": {"rev-vdW-DF2": [13.0, 13.1, 13.1], "RPBE": [13.0, 13.1, 13.1], "BEEF-vdW": [13.0, 13.1, 13.1], "r²SCAN+rVV10": [12.8, 12.9, 13.0], "range": [0.2, 0.2, 0.1]}}, "top_in_rev-vdW-DF2": {"depth_Å": 0.57, "height_over_the_clean_face's_outermost_atoms_Å": -0.81, "nearest_neighbours_Å": {"Ru": [1.65, 1.68], "Al": [1.96, 2.02]}, "nearest_other_guest_Å": 2.94, "bader_charge_e": -0.46, "largest_move_of_a_film_atom_Å": 0.24, "strain_energy_of_the_film_without_its_guests_on_the_structures_mesh_eV": 0.5, "wavenumbers_cm-1": "504 2052", "it_and_its_neighbours_Å": "H 0.00 0.00 -0.81; Ru -1.25 -0.39 0.19; Ru 0.89 0.38 -2.19; Al 1.37 -1.11 0.03; Al 0.32 1.83 0.00; H 3.67 -0.20 1.04; H -0.11 -4.79 1.05; H 0.98 5.11 1.05; H 1.97 2.38 1.07; H -1.07 2.83 1.36; H -1.08 -1.96 1.09; H -2.23 0.95 1.10"}, "minima_on_its_two_sides_in_rev-vdW-DF2": {"outer": {"is": "shallow", "depth_Å": 0.12, "eV_against_the_top_on_the_structures_mesh": -0.04}, "inner": {"is": "shallow", "depth_Å": 1.21, "eV_against_the_top_on_the_structures_mesh": -0.09}}}, "from the shallow state to the deep state": {"route": "PET-MAD's route has 7 saddles, of which DFT tried the highest 4. DFT tried the tops of 2 routes.", "inward": {"barrier_eV": {"rev-vdW-DF2": 0.14, "RPBE": 0.14, "BEEF-vdW": 0.12, "r²SCAN+rVV10": 0.12, "range": "0.02 eV, 15% of their mean size"}, "rev-vdW-DF2_zero_point_change_to_the_top_eV": -0.05, "rev-vdW-DF2_prefactor_at_300_°C_per_s": "1.0e+13", "log10_rate_constant_per_s": {"rev-vdW-DF2": [12.0, 12.2, 12.4], "RPBE": [11.9, 12.2, 12.3], "BEEF-vdW": [12.2, 12.4, 12.5], "r²SCAN+rVV10": [12.2, 12.4, 12.5], "range": [0.3, 0.2, 0.2]}}, "outward": {"barrier_eV": {"rev-vdW-DF2": 0.2, "RPBE": 0.2, "BEEF-vdW": 0.19, "r²SCAN+rVV10": 0.2, "range": "0.01 eV, 5% of their mean size"}, "rev-vdW-DF2_zero_point_change_to_the_top_eV": -0.06, "rev-vdW-DF2_prefactor_at_300_°C_per_s": "1.1e+13", "log10_rate_constant_per_s": {"rev-vdW-DF2": [11.5, 11.8, 12.0], "RPBE": [11.5, 11.8, 12.0], "BEEF-vdW": [11.7, 11.9, 12.2], "r²SCAN+rVV10": [11.5, 11.8, 12.0], "range": [0.2, 0.1, 0.2]}}, "top_in_rev-vdW-DF2": {"depth_Å": 2.73, "height_over_the_clean_face's_outermost_atoms_Å": -2.94, "nearest_neighbours_Å": {"Ru": [1.7, 2.09, 2.1], "Al": [1.78, 1.78]}, "nearest_other_guest_Å": 4.41, "bader_charge_e": -0.54, "largest_move_of_a_film_atom_Å": 0.25, "strain_energy_of_the_film_without_its_guests_on_the_structures_mesh_eV": 0.54, "wavenumbers_cm-1": "1329 1539", "it_and_its_neighbours_Å": "H 0.00 0.00 -2.94; Ru 1.20 -0.86 -2.10; Al -1.47 -0.18 -1.96; Al 0.82 0.64 -4.38; Ru 0.18 1.93 -2.14; Ru -0.78 -1.50 -4.18; H 3.36 -1.68 1.05; H -2.76 2.49 1.07; H 1.29 3.88 1.05; H 2.26 1.15 1.06; H -0.71 1.63 1.36; H -0.69 -3.13 1.06; H -1.81 -0.30 1.08"}, "minima_on_its_two_sides_in_rev-vdW-DF2": {"outer": {"is": "deep", "depth_Å": 2.4, "eV_against_the_top_on_the_structures_mesh": -0.17}, "inner": {"is": "deep", "depth_Å": 2.9, "eV_against_the_top_on_the_structures_mesh": -0.18}}}}, "run_times": ["rev-vdW-DF2 single points on a crystal at several volumes in VASP (2 atoms): 379 s on 16 vCPUs (AMD EPYC).", "RPBE single points on a crystal at several volumes in VASP (2 atoms): 29 s on 16 vCPUs (AMD EPYC).", "BEEF-vdW single points on a crystal at several volumes in VASP (2 atoms): 378 s on 16 vCPUs (AMD EPYC).", "r²SCAN+rVV10 single points on a crystal at several volumes in VASP (2 atoms): 96 s on 16 vCPUs (AMD EPYC).", "a search with the learned potential PET-MAD, 9 runs (72 to 80 atoms): 15 to 2,668 s each on 16 vCPUs (AMD EPYC, Intel Xeon).", "rev-vdW-DF2 relaxation of a slab in VASP, with the learned potential PET-MAD choosing the steps, 22 runs (72 to 80 atoms): 577 to 2,302 s each on 16 vCPUs (AMD EPYC, Intel Xeon).", "rev-vdW-DF2 single point on a slab in VASP, with Bader's charges by critic2, 11 runs (72 to 80 atoms): 551 to 1,210 s each on 16 vCPUs (AMD EPYC, Intel Xeon).", "RPBE, BEEF-vdW and r²SCAN+rVV10 single points on a slab in VASP, 6 runs (72 to 80 atoms): 2,503 to 4,868 s each on 16 vCPUs (AMD EPYC, Intel Xeon).", "rev-vdW-DF2 test for spin in VASP (72 atoms): 2,730 s on 16 vCPUs (Intel Xeon).", "rev-vdW-DF2 test for spin, force constants of a guest, and single point without it in VASP, 5 runs (80 atoms): 2,385 to 2,677 s each on 16 vCPUs (AMD EPYC, Intel Xeon).", "rev-vdW-DF2 search for a saddle in VASP, with the learned potential PET-MAD choosing the steps, 10 runs (80 atoms): 1,225 to 3,762 s each on 16 vCPUs (AMD EPYC, Intel Xeon).", "rev-vdW-DF2 relaxations from a saddle's two sides in VASP, with the learned potential PET-MAD choosing the steps, 3 runs (80 atoms): 1,792 to 2,271 s each on 16 vCPUs (AMD EPYC, Intel Xeon).", "rev-vdW-DF2 band between two minima in VASP, with the learned potential PET-MAD choosing the steps (80 atoms): 6,030 s on 32 vCPUs (Intel Xeon).", "rev-vdW-DF2 relaxation of a molecule, and its single points in four functionals, in VASP (2 atoms): 132 s on 16 vCPUs (AMD EPYC)."]}